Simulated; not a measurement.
{"material": "HfO2 with Y on 12.5% of the cation sites and W on 6.25% of the cation sites, stress-free", "series": ["Fluorite oxides with 4 Y on cation sites and 2 W on cation sites, in a cell of 32 formula units, stress-free: the host changes", "HfO2 with 4 X on cation sites and 2 W on cation sites, in a cell of 32 formula units, stress-free: the element X changes", "HfO2 with 2n Y on cation sites and n W on cation sites, in a cell of 32 formula units, stress-free: the number n changes"], "method": "Plane-wave PAW DFT in our DFT code, with static nuclei, in a neutral periodic cell of 32 formula units, Hf26Y4W2O64. Structures were searched with the learned potential PET-MAD, which also proposed the steps, and relaxed on r²SCAN+rVV10's forces at the k-point (¼, ¼, ¼). Values in r²SCAN, PBEsol and LDA are each relaxed again in that functional, on its own lattice, and HSE06's are single points on the r²SCAN+rVV10 structures. Energies, gaps and charges are taken on four k-points that include Γ, after a search for lower electronic states, which also tries spin in the main method, and in the others if the gap is narrow. A gap is between the last filled and the first empty level there, a defect's included. The smooth cutoff is centred at 570 eV, or 510 eV in HSE06. The cell's edges are free and its angles held. The polar phase's long axis is a, its polar and spacer layers alternate along b, and its polar axis is c. Space groups are those of the pure oxides. The starting state was tested for a plateau by relaxing its atoms further, towards 0.001 eV/Å, and then its cell if they moved, and any fall of over 0.5 meV per formula unit was kept. The reversed states and any minimum on a route weren't tested so. The cations are in one fixed quasi-random arrangement. Coordinations are Hoppe's effective ones, with their weighted bond lengths. The dopants' and vacancies' sites aren't searched again in the reversed state, so it can differ in energy. Uniform reversal is a climbing elastic band on which the rows of anions along c are held in step, as is the ions' net shift along a and b. The atoms are otherwise free. A barrier is its top over the starting state. That top wasn't tested for a second unstable direction, so a lower way may lie beside it. The polarisation is half the charge that a reversal moves along c, by Berry phases. Those phases, and the images' and the reversed state's energies, are at (¼, ¼, ¼). The steepest slope is the field along c at which the band's own path would run downhill throughout. Nothing is relaxed in a field, so it only estimates the intrinsic coercive field. Real films switch by nuclei and moving walls, at lower fields. The free path holds no atoms, and its barrier depends on the cell's size. It was searched with PET-MAD, on which its way between the saddles rests. The other methods have only the saddle that is highest in the main one.", "known_errors": ["The checks against measurements give mean differences, for r²SCAN+rVV10 unless another method is named. Our marks were set beforehand. A value's is in brackets, and changes between compositions or stresses have to be within 50% of their size, with 80% going the right way.", "The polarisation by the tetragonal route, against spontaneous ones inferred from Y-doped HfO2 films: 12% off on 3 values (mark 20%). This met our marks.", "That polarisation, against √3 times the remanent one of (111) HfO2 films with Ce, Y or Zr: 2.1 times as large on 5 values (mark 20%); the changes are 46% off; 2 of 2 go the right way. This missed our marks. A remanent value counts only the part of a film that is polar and switches.", "The steepest slope of a uniform reversal's energy against its polarisation, on the route where it's least, against the coercive fields along c of (111) HfO2 films with Ce, Y or Zr: 7.7 times as large on 5 values (mark 50%). This missed our marks. Films switch by nuclei and moving walls.", "Barriers have no measured values. Other dopants weren't checked, nor the effects of vacancies or strain.", "VASP's r²SCAN+rVV10 differs by 4% on 22 barriers (of 74 meV per formula unit on average).", "In undoped crystals, on 24 barriers (of 106 meV per formula unit on average), the differences from the RPA are 5% for r²SCAN+rVV10, 7% for r²SCAN, 5% for PBEsol, 9% for LDA and 12% for HSE06.", "The free path is searched twice, the second time harder, and the lower sound one is kept. ", "Our DFT code warns that the Berry phases' mesh is coarse, but 2×2×4 k-points changed 15 polarisations by 0.3% at most.", "Another quasi-random arrangement of the dopants changed 48 uniform barriers by 11% on average, and 37 meV per formula unit at most."], "doubts": ["Some of these results are doubtful; see the notes after them."], "starting_state": {"r²SCAN+rVV10": {"a_b_c_A": [5.27, 5.051, 5.075], "volume_per_cation_site_A3": 33.78, "by_element": {"Y": {"coordination": 6.7, "bond_A": 2.261, "bader_charge_e": 2.25}, "Hf": {"coordination": 6.6, "bond_A": 2.129, "bader_charge_e": 2.73}, "W": {"coordination": 5.6, "bond_A": 1.935, "bader_charge_e": 3.12}, "O": {"coordination": 3.2, "bond_A": 2.117, "bader_charge_e": -1.35}}, "mean_anion_shifts_from_fluorite_A": {"tetragonal_along_a": 0.358, "polar_along_c": 0.271, "antipolar_along_c": 0.275}}, "gap_eV": {"r²SCAN+rVV10": 2.72, "HSE06": 3.75}}, "uniform_reversal": {"by the tetragonal structure": {"motion": "The threefold oxygens go back through their fluorite sites, and the same layers end polar.", "barrier_meV_per_formula_unit": {"r²SCAN+rVV10": 38.2, "r²SCAN": 32.3, "PBEsol": 36.3, "LDA": 42.0, "HSE06": 27.1}, "polarisation_uC_per_cm2": {"r²SCAN+rVV10": 49.7, "r²SCAN": 46.7, "PBEsol": 49.9, "LDA": 53.1}, "steepest_slope_as_a_field_there_and_back_MV_per_cm": {"r²SCAN+rVV10": [14.2, 10.9], "r²SCAN": [12.6, 10.9], "PBEsol": [15.1, 11.4], "LDA": [15.6, 13.0]}, "reversed_state's_energy_meV_per_formula_unit": {"r²SCAN+rVV10": -0.3, "r²SCAN": -0.3, "PBEsol": -0.6, "LDA": -1.1}, "r²SCAN+rVV10": {"band": "It began as a straight one by the undistorted tetragonal structure, since a band by way of the relaxed tetragonal minimum was higher.", "anions'_mean_travel_against_the_cations_A": 0.541, "effective_charge_of_an_anion_over_that_travel_e": -1.94, "images": {"charge_switched_uC_per_cm2": [0.0, 6.1, 11.7, 17.3, 23.0, 37.3, 52.6, 62.9, 73.4, 80.0, 86.2, 92.6, 99.3], "energy_meV_per_formula_unit": [0.0, 6.5, 22.6, 35.1, 38.2, 28.9, 20.9, 30.7, 35.7, 32.3, 20.1, 6.2, -0.3], "largest_force_left_eV_per_A": 0.05}}, "top": {"r²SCAN+rVV10": {"a_b_c_A": [5.292, 5.093, 5.073], "volume_per_cation_site_A3": 34.18, "by_element": {"Y": {"coordination": 6.8, "bond_A": 2.279, "bader_charge_e": 2.26}, "Hf": {"coordination": 6.3, "bond_A": 2.119, "bader_charge_e": 2.73}, "W": {"coordination": 5.0, "bond_A": 1.881, "bader_charge_e": 3.14}, "O": {"coordination": 3.0, "bond_A": 2.105, "bader_charge_e": -1.35}}, "mean_anion_shifts_from_fluorite_A": {"tetragonal_along_a": 0.335, "polar_along_c": 0.139, "antipolar_along_c": 0.123}}, "gap_eV": {"r²SCAN+rVV10": 2.91, "HSE06": 3.97}}}, "with the layers changing roles": {"motion": "The spacer layers turn polar as the polar ones turn into spacers. Halfway is the Pbcn structure, or the tetragonal one where the antipolar shift vanishes.", "barrier_meV_per_formula_unit": {"r²SCAN+rVV10": 71.1, "r²SCAN": 43.6, "PBEsol": 67.9, "HSE06": 31.1}, "HSE06_along_the_band": {"about": "The r²SCAN+rVV10 top is image 8, where the start is 0. HSE06 was run on each inner image whose r²SCAN+rVV10 energy over the start is positive and exceeds 80% of HSE06's at that top, and its highest counts as its top. Its own path wasn't relaxed.", "energy_by_image_meV_per_formula_unit": {"2": 16.9, "3": 24.5, "4": 17.3, "5": 5.0, "6": -8.0, "7": 6.8, "8": 25.9, "9": 31.1, "10": 22.7}}, "another_way": "In r²SCAN+rVV10 this band keeps an antipolar shift halfway, as the Pbcn structure does. A second band to the same state, begun by the tetragonal structure, has a barrier of 38.6 meV per formula unit. So this route's other values aren't for the lowest way to that state.", "polarisation_uC_per_cm2": {"r²SCAN+rVV10": 48.8, "r²SCAN": 46.0, "PBEsol": 49.1, "LDA": 53.6}, "steepest_slope_as_a_field_there_and_back_MV_per_cm": {"r²SCAN+rVV10": [12.4, 12.7], "r²SCAN": [13.4, 9.9], "PBEsol": [12.3, 12.3]}, "reversed_state's_energy_meV_per_formula_unit": {"r²SCAN+rVV10": 6.5, "r²SCAN": 4.2, "PBEsol": 5.8, "LDA": 4.7}, "no_field": "In LDA the band takes another way, or is too irregular for one.", "antipolar_shift_near_halfway_A": {"r²SCAN+rVV10": 0.39, "r²SCAN": 0.4, "PBEsol": 0.39, "LDA": 0.01}, "r²SCAN+rVV10": {"anions'_mean_travel_against_the_cations_A": 0.53, "effective_charge_of_an_anion_over_that_travel_e": -1.94, "images": {"charge_switched_uC_per_cm2": [0.0, 8.9, 18.5, 28.5, 38.4, 44.4, 48.5, 52.9, 59.9, 68.5, 78.1, 88.3, 97.7], "energy_meV_per_formula_unit": [0.0, 11.8, 36.4, 57.6, 65.3, 63.1, 59.6, 64.8, 71.1, 64.6, 44.9, 18.2, 6.5], "largest_force_left_eV_per_A": 0.05}}, "top": {"r²SCAN+rVV10": {"a_b_c_A": [5.559, 5.019, 5.149], "volume_per_cation_site_A3": 35.92, "by_element": {"Y": {"coordination": 5.9, "bond_A": 2.229, "bader_charge_e": 2.25}, "Hf": {"coordination": 5.7, "bond_A": 2.085, "bader_charge_e": 2.73}, "W": {"coordination": 5.1, "bond_A": 1.886, "bader_charge_e": 3.15}, "O": {"coordination": 2.7, "bond_A": 2.073, "bader_charge_e": -1.35}}, "mean_anion_shifts_from_fluorite_A": {"tetragonal_along_a": 0.491, "polar_along_c": -0.061, "antipolar_along_c": 0.321}}, "gap_eV": {"r²SCAN+rVV10": 3.07, "HSE06": 4.1}}}, "across the cation planes": {"motion": "The threefold oxygens go on through a plane of cations, by the Pbcm structure. That moves charge the opposite way to the other two routes.", "barrier_meV_per_formula_unit": {"r²SCAN+rVV10": 174.8, "r²SCAN": 189.6, "PBEsol": 172.5, "LDA": 166.4, "HSE06": 205.3}, "polarisation_uC_per_cm2": {"r²SCAN+rVV10": 70.8, "r²SCAN": 72.9, "PBEsol": 70.6, "LDA": 69.7}, "steepest_slope_as_a_field_there_and_back_MV_per_cm": {"r²SCAN+rVV10": [21.2, 22.4], "r²SCAN": [22.1, 23.6], "PBEsol": [21.8, 22.9], "LDA": [22.0, 22.3]}, "reversed_state's_energy_meV_per_formula_unit": {"r²SCAN+rVV10": 1.8, "r²SCAN": 1.8, "PBEsol": 1.5, "LDA": 1.2}, "r²SCAN+rVV10": {"anions'_mean_travel_against_the_cations_A": 0.728, "effective_charge_of_an_anion_over_that_travel_e": -2.05, "images": {"charge_switched_uC_per_cm2": [0.0, 8.1, 18.5, 30.1, 41.8, 54.2, 66.8, 92.6, 115.2, 133.4, 141.5], "energy_meV_per_formula_unit": [0.0, 10.2, 43.9, 95.0, 140.4, 167.4, 174.6, 158.4, 78.8, 11.2, 1.8], "largest_force_left_eV_per_A": 0.05}}, "top": {"r²SCAN+rVV10": {"a_b_c_A": [5.256, 4.964, 5.038], "volume_per_cation_site_A3": 32.86, "by_element": {"Y": {"coordination": 6.6, "bond_A": 2.263, "bader_charge_e": 2.24}, "Hf": {"coordination": 6.3, "bond_A": 2.123, "bader_charge_e": 2.71}, "W": {"coordination": 6.1, "bond_A": 1.966, "bader_charge_e": 3.12}, "O": {"coordination": 3.1, "bond_A": 2.11, "bader_charge_e": -1.34}}, "mean_anion_shifts_from_fluorite_A": {"tetragonal_along_a": 0.395, "polar_along_c": 0.614, "antipolar_along_c": 0.618}}, "gap_eV": {"r²SCAN+rVV10": 2.47, "HSE06": 3.52}}}}, "easiest_uniform_route": {"r²SCAN+rVV10": "by the tetragonal structure or with the layers changing roles (within 2 meV)", "note": "r²SCAN+rVV10 counts the second band with the layers changing roles. The other methods have only the first bands."}, "lowest_free_path_found": {"search": "PET-MAD relaxed 14 paths, towards 3 reversed states. The one that was kept, by its r²SCAN+rVV10 top, began as the route by the tetragonal structure, taken as a moving front. It has 2 high summits in PET-MAD, of which r²SCAN+rVV10 refined 1. No path began from the second, lower band with the layers changing roles, which might have led to a lower one.", "barrier_meV_per_formula_unit": {"r²SCAN+rVV10": 28.8, "r²SCAN": 22.5, "PBEsol": 27.2, "LDA": 34.2, "HSE06": 16.6}, "note": "Its rows of oxygen are in step at its top, as at a saddle of uniform reversal, though a single atom can lead the motion there. That top is lower than the bands above found.", "PET-MAD": {"deepest_well_on_the_way_under_both_polar_states_meV_per_formula_unit": 2}, "r²SCAN+rVV10": {"barrier_eV_per_cell": 0.92, "rows_of_oxygen_at_the_top": {"under a fifth of the way": 2, "on their way": 6, "over four fifths of the way": 0}}, "top": {"r²SCAN+rVV10": {"a_b_c_A": [5.297, 5.09, 5.076], "volume_per_cation_site_A3": 34.22, "by_element": {"Y": {"coordination": 6.8, "bond_A": 2.278, "bader_charge_e": 2.26}, "Hf": {"coordination": 6.3, "bond_A": 2.119, "bader_charge_e": 2.73}, "W": {"coordination": 5.2, "bond_A": 1.884, "bader_charge_e": 3.15}, "O": {"coordination": 3.0, "bond_A": 2.105, "bader_charge_e": -1.35}}, "mean_anion_shifts_from_fluorite_A": {"tetragonal_along_a": 0.341, "polar_along_c": 0.15, "antipolar_along_c": 0.146}}, "gap_eV": {"r²SCAN+rVV10": 2.97, "HSE06": 4.03}}}, "changes": {"from": "HfO2, stress-free", "the barrier to uniform reversal by the tetragonal structure, in meV per formula unit": {"r²SCAN+rVV10": -47.4, "r²SCAN": -52.3, "PBEsol": -43.5, "LDA": -36.9, "HSE06": -53.1, "methods_agree_on_the_sign": "yes"}, "the barrier to uniform reversal with the layers changing roles, in meV per formula unit": {"r²SCAN+rVV10": -21.7, "r²SCAN": -21.9, "PBEsol": -22.4, "HSE06": -20.9, "methods_agree_on_the_sign": "yes among these, but there is no value in LDA"}, "the barrier to uniform reversal across the cation planes, in meV per formula unit": {"r²SCAN+rVV10": 7.1, "r²SCAN": 7.6, "PBEsol": 2.0, "LDA": 0.2, "HSE06": 5.2, "methods_agree_on_the_sign": "too close to tell"}, "the barrier on the lowest free path found, in meV per formula unit": {"methods_agree_on_the_sign": "yes", "note": "The two paths lead to different reversed states, by different routes, which the methods can rank differently. The two paths differ in kind, as only one has its rows in step at its top."}, "the polarisation that reverses by the tetragonal structure, in μC/cm²": {"r²SCAN+rVV10": -4.2, "r²SCAN": -5.5, "PBEsol": -4.5, "LDA": -3.8, "methods_agree_on_the_sign": "yes"}, "the polarisation that reverses across the cation planes, in μC/cm²": {"r²SCAN+rVV10": 2.6, "r²SCAN": 3.6, "PBEsol": 2.9, "LDA": 2.3, "methods_agree_on_the_sign": "yes"}}, "r²SCAN+rVV10_structure_at_the_top_by_the_tetragonal_structure": {"cell_A": [[10.584, 0.0, 0.0], [0.0, 10.186, 0.0], [0.0, 0.0, 10.146]], "fractional_positions": {"Y": "0.0143 0.0046 0.0027; 0.5015 0.4916 0.5103; 0.4891 0.7457 0.7567; 0.7493 0.5043 0.2633", "Hf": "0.9999 0.0012 0.5164; 0.9821 0.2477 0.2607; 0.9974 0.2472 0.7558; 0.0121 0.5077 0.0026; 0.9962 0.5097 0.5180; 0.9831 0.7536 0.2671; 0.9897 0.7461 0.7596; 0.2185 0.9948 0.2634; 0.2407 0.0061 0.7555; 0.2643 0.2485 0.9987; 0.2595 0.2285 0.5055; 0.2397 0.5111 0.7540; 0.2712 0.7565 0.0176; 0.2573 0.7343 0.5048; 0.5157 0.0068 0.0053; 0.4917 0.9841 0.5059; 0.4906 0.2439 0.7579; 0.5109 0.5181 0.0063; 0.5144 0.7555 0.2531; 0.7487 0.0040 0.2618; 0.7378 0.0078 0.7542; 0.7713 0.2469 0.0019; 0.7614 0.2536 0.5210; 0.7371 0.5078 0.7621; 0.7681 0.7431 0.0036; 0.7473 0.7483 0.5109", "W": "0.2210 0.4962 0.2598; 0.5193 0.2463 0.2598", "O": "0.1586 0.1448 0.1411; 0.0918 0.1267 0.3884; 0.1428 0.1347 0.6329; 0.1228 0.1498 0.8794; 0.0731 0.4045 0.1701; 0.1687 0.3759 0.3923; 0.0893 0.3948 0.6544; 0.1739 0.3999 0.9131; 0.1630 0.6241 0.1417; 0.0972 0.6186 0.3814; 0.1327 0.6404 0.6350; 0.1094 0.6398 0.8869; 0.0938 0.8727 0.1566; 0.1458 0.8730 0.4110; 0.0776 0.9012 0.6705; 0.1802 0.8918 0.9046; 0.4191 0.1612 0.1369; 0.3355 0.0762 0.3961; 0.3951 0.1194 0.6289; 0.3630 0.1117 0.8840; 0.3140 0.3937 0.1564; 0.4146 0.3129 0.3880; 0.3361 0.3566 0.6543; 0.4253 0.3538 0.9191; 0.4107 0.6407 0.1335; 0.3319 0.5790 0.3769; 0.3715 0.6140 0.6328; 0.3568 0.6092 0.8941; 0.3429 0.8833 0.1647; 0.4143 0.8218 0.4157; 0.3297 0.8707 0.6421; 0.4216 0.8589 0.9263; 0.6588 0.1558 0.1461; 0.5831 0.1139 0.3694; 0.6436 0.1395 0.6308; 0.6109 0.1401 0.8850; 0.5643 0.3951 0.1707; 0.6504 0.3567 0.3987; 0.5941 0.3871 0.6766; 0.6764 0.4015 0.9291; 0.6486 0.6442 0.1317; 0.6043 0.6339 0.3851; 0.6434 0.6313 0.6346; 0.6175 0.6348 0.8870; 0.5892 0.9139 0.1632; 0.6533 0.8870 0.4045; 0.5888 0.9009 0.6556; 0.6701 0.9007 0.9150; 0.8969 0.1093 0.1457; 0.8417 0.1309 0.3885; 0.8944 0.1232 0.6339; 0.8610 0.1178 0.8759; 0.8416 0.3512 0.1516; 0.9100 0.3718 0.4063; 0.8444 0.3701 0.6581; 0.9283 0.3542 0.9088; 0.9088 0.6244 0.1296; 0.8579 0.6344 0.3928; 0.8870 0.6214 0.6375; 0.8635 0.6059 0.8841; 0.8313 0.8533 0.1633; 0.8983 0.8804 0.4002; 0.8349 0.8655 0.6547; 0.9135 0.8467 0.9080"}}, "notes_on_the_results": {"doubts": ["The free path reaches the same state as the route by the tetragonal structure over a lower top whose rows are also in step, so that band's barrier may be only an upper bound. The rest of the free path needn't be uniform, though.", "In LDA the band with the layers changing roles settled on another way than in r²SCAN+rVV10, so its top (41.9 meV per formula unit) isn't counted as this route's barrier.", "On the free path HSE06 has only a point at the r²SCAN+rVV10 top, and is much lower there. Its own top may lie elsewhere on that path and be higher.", "The free path's top lies at 0.51 eV a cell in PET-MAD and 0.92 in r²SCAN+rVV10, where an atom has moved 0.07 Å from the path. So the search is a poor guide here, and it wasn't tested that this saddle still joins the two states."]}, "run_times": ["tighter r²SCAN+rVV10 relaxations of the phases in our DFT code, 15 runs (96 atoms): 67 to 133 s each on 8 vCPUs (AMD EPYC 9755).", "one route's r²SCAN+rVV10 relaxations and elastic bands in our DFT code, with starts and steps from PET-MAD, 5 runs (96 atoms): 886 to 2,347 s each on 8 vCPUs (AMD EPYC 9755).", "a search for paths with PET-MAD, and its r²SCAN+rVV10 saddles in our DFT code, 2 runs (96 atoms): 977 to 1,558 s each on 16 vCPUs (Intel Xeon 6975P-C).", "r²SCAN+rVV10 single points in our DFT code, with a search for lower electronic states and Bader charges (96 atoms): 2,512 s on 8 vCPUs (AMD EPYC 9755).", "the phases, bands and saddle relaxed again in r²SCAN, in our DFT code, with steps from PET-MAD (96 atoms): 2,989 s on 8 vCPUs (AMD EPYC 9755).", "tighter r²SCAN relaxations of the phases in our DFT code (96 atoms): 402 s on 8 vCPUs (AMD EPYC 9755).", "r²SCAN single points in our DFT code, with a search for lower electronic states (96 atoms): 1,281 s on 8 vCPUs (AMD EPYC 9755).", "the phases, bands and saddle relaxed again in PBEsol, in our DFT code, with steps from PET-MAD (96 atoms): 1,658 s on 8 vCPUs (AMD EPYC 9755).", "tighter PBEsol relaxations of the phases in our DFT code (96 atoms): 230 s on 8 vCPUs (AMD EPYC 9755).", "PBEsol single points in our DFT code, with a search for lower electronic states (96 atoms): 253 s on 8 vCPUs (AMD EPYC 9755).", "the phases, bands and saddle relaxed again in LDA, in our DFT code, with steps from PET-MAD (96 atoms): 3,387 s on 8 vCPUs (AMD EPYC 9755).", "tighter LDA relaxations of the phases in our DFT code (96 atoms): 269 s on 8 vCPUs (AMD EPYC 9755).", "LDA single points in our DFT code, with a search for lower electronic states (96 atoms): 213 s on 8 vCPUs (AMD EPYC 9755).", "HSE06 single points in our DFT code, with a search for lower electronic states, 2 runs (96 atoms): 80 to 89 s each on one H100.", "r²SCAN+rVV10 single points in our DFT code, with a search for lower electronic states and Berry phases (96 atoms): 3,600 s on 8 vCPUs (AMD EPYC 9755).", "r²SCAN single points in our DFT code, with a search for lower electronic states and Berry phases (96 atoms): 2,370 s on 8 vCPUs (AMD EPYC 9755).", "PBEsol single points in our DFT code, with a search for lower electronic states and Berry phases (96 atoms): 734 s on 8 vCPUs (AMD EPYC 9755).", "LDA single points in our DFT code, with a search for lower electronic states and Berry phases (96 atoms): 795 s on 8 vCPUs (AMD EPYC 9755).", "r²SCAN+rVV10 single points in our DFT code, with a search for lower electronic states, 3 runs (96 atoms): 228 to 422 s each on 8 vCPUs (AMD EPYC 9755)."]}